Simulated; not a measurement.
{"series": "the reactions of one O vacancy (at O45, a vacancy of O) in a stack of amorphous La₂O₃ on amorphous SiO₂, by the reagent", "what_changes": "the reagent", "about": "These values are gathered from the members' own records, and the series may have further members that aren't given here. A pair of members is compared in the methods that have both. The methods disagree on it if two put it in opposite orders, each by more than any stated margin, and it's otherwise too close to tell if one is within that margin. Signs are counted likewise. A percentage is null where the mean size is within the margin. Agreement between methods doesn't show that they're right.", "quantities": [{"quantity": "the barrier from the start, in eV", "methods_and_checks": [{"for": ["H that leaves", "a proton that strips its H"], "about": "Plane-wave PAW DFT, with waves that fade out about a cutoff of 510 eV and end at 561, the one k-point (¼, ¼, ¼) and 0.01 eV of Gaussian smearing. A learned potential proposed each route, and r²SCAN and HSE06 each relaxed its ends and its elastic band, unless a member's note says otherwise. The other hybrids are single points on HSE06's path, and the other functionals on r²SCAN's. Each member has its own lowest route, so the partner atoms can differ, as well as what the series changes. A route has a start and an end. Each is this route's own local minimum, with the reactants or the products side by side, and their lowest form can lie well under it. Against 10 measured activation energies of H₂'s reaction with dangling bonds and of the H's loss, with zero-point terms, HSE06 was 0.35 eV off on average (16% of their size). That missed our marks, but beat predicting no change between like cases. The others' mean misses were: HISS 0.36 eV (17%), r²SCAN 0.39 eV (18%). At the Si and Ge of a channel, its barriers counted from H₂ in the gas were on average 0.33 eV too low (21%), and its energies to free an H atom 0.48 eV too high (18%). Some of the measured barriers count from H₂ dissolved in the oxide, which could move that first error by 0.1 eV (6%) either way. Those are all in Si, SiGe, SiC or SiO₂, and no other material's, passivant's or step's energy was checked."}, {"for": ["H₂"], "about": "Plane-wave PAW DFT, with waves that fade out about a cutoff of 510 eV and end at 561, the one k-point (¼, ¼, ¼) and 0.01 eV of Gaussian smearing. A learned potential proposed each route, and r²SCAN and HSE06 each relaxed its ends and its elastic band, unless a member's note says otherwise. The other hybrids are single points on HSE06's path, and the other functionals on r²SCAN's. Each member has its own lowest route, so the partner atoms can differ, as well as what the series changes. A route has a start and an end. Each is this route's own local minimum, with the reactants or the products side by side, and their lowest form can lie well under it. A site alone was relaxed once from the clean stack's structure, with no search for lower forms. Against 10 measured activation energies of H₂'s reaction with dangling bonds and of the H's loss, with zero-point terms, HSE06 was 0.35 eV off on average (16% of their size). That missed our marks, but beat predicting no change between like cases. The others' mean misses were: HISS 0.36 eV (17%), r²SCAN 0.39 eV (18%). At the Si and Ge of a channel, its barriers counted from H₂ in the gas were on average 0.33 eV too low (21%), and its energies to free an H atom 0.48 eV too high (18%). Some of the measured barriers count from H₂ dissolved in the oxide, which could move that first error by 0.1 eV (6%) either way. Those are all in Si, SiGe, SiC or SiO₂, and no other material's, passivant's or step's energy was checked."}], "members": [{"member": "H that leaves", "note": "The step is H in the O vacancy → the vacancy + H on a nearby anion, in a cell of charge +1. The two paths differ in whether La24–O62 changes, so some of the functionals' spread may come from that.", "HSE06": 2.49, "HISS": 2.65, "r²SCAN": 2.47}, {"member": "H₂", "note": "The step is the O vacancy + H₂ → 2 H on its cations. In HSE06 O126 has left its own site at the start, and lies 0.2 Å from the vacancy's. So the vacancy has moved, and the energies that use the start include that move. In HSE06 and r²SCAN the top is that of the reactants' approach, and H196–H197 breaks between later images, so no rates are given. In r²SCAN another route's end, with the products placed otherwise, lies 0.18 eV under this one's, so the barrier from there is that much higher. The two paths differ in whether La17–O142 changes, so some of the functionals' spread may come from that.", "HSE06": 0.25, "HISS": 0.22, "r²SCAN": 0.21, "r²SCAN+rVV10": 0.19, "RPBE": 0.26}, {"member": "a proton that strips its H", "note": "The step is H in the O vacancy + H on a nearby anion → the vacancy + H₂, in a cell of charge +2. In HSE06 the program warned that an end may lie above its minimum, which would make the barrier from it too low. In HSE06 an atom over 5 Å away moves by over 0.4 Å between the ends, so the energies may include a change in the stack itself. The two paths differ in whether La8–O195, La10–O195, La34–H196 and La36–H197 change, so some of the functionals' spread may come from that.", "HSE06": 0.66, "HISS": 0.74, "r²SCAN": 0.52}], "agreement": {"margin": 0.05, "all methods": {"on_each_member's_sign": {"agree": 3, "disagree": 0}, "on_each_pair's_order": {"agree": 3, "disagree": 0}}, "HISS against HSE06": {"on_each_member's_sign": {"agree": 3, "disagree": 0}, "on_each_pair's_order": {"agree": 3, "disagree": 0}, "mean_difference": 0.07, "mean_absolute_difference_as_percent_of_the_mean_size": 7.9, "mean_absolute_difference_in_changes_between_members_as_percent_of_their_mean_size": 8.5}, "r²SCAN against HSE06": {"on_each_member's_sign": {"agree": 3, "disagree": 0}, "on_each_pair's_order": {"agree": 3, "disagree": 0}, "mean_difference": -0.0667, "mean_absolute_difference_as_percent_of_the_mean_size": 5.9, "mean_absolute_difference_in_changes_between_members_as_percent_of_their_mean_size": 5.4}}}, {"quantity": "the reverse barrier, in eV", "methods_and_checks": [{"for": ["H that leaves", "a proton that strips its H"], "about": "Plane-wave PAW DFT, with waves that fade out about a cutoff of 510 eV and end at 561, the one k-point (¼, ¼, ¼) and 0.01 eV of Gaussian smearing. A learned potential proposed each route, and r²SCAN and HSE06 each relaxed its ends and its elastic band, unless a member's note says otherwise. The other hybrids are single points on HSE06's path, and the other functionals on r²SCAN's. Each member has its own lowest route, so the partner atoms can differ, as well as what the series changes. A route has a start and an end. Each is this route's own local minimum, with the reactants or the products side by side, and their lowest form can lie well under it. Against 10 measured activation energies of H₂'s reaction with dangling bonds and of the H's loss, with zero-point terms, HSE06 was 0.35 eV off on average (16% of their size). That missed our marks, but beat predicting no change between like cases. The others' mean misses were: HISS 0.36 eV (17%), r²SCAN 0.39 eV (18%). At the Si and Ge of a channel, its barriers counted from H₂ in the gas were on average 0.33 eV too low (21%), and its energies to free an H atom 0.48 eV too high (18%). Some of the measured barriers count from H₂ dissolved in the oxide, which could move that first error by 0.1 eV (6%) either way. Those are all in Si, SiGe, SiC or SiO₂, and no other material's, passivant's or step's energy was checked."}, {"for": ["H₂"], "about": "Plane-wave PAW DFT, with waves that fade out about a cutoff of 510 eV and end at 561, the one k-point (¼, ¼, ¼) and 0.01 eV of Gaussian smearing. A learned potential proposed each route, and r²SCAN and HSE06 each relaxed its ends and its elastic band, unless a member's note says otherwise. The other hybrids are single points on HSE06's path, and the other functionals on r²SCAN's. Each member has its own lowest route, so the partner atoms can differ, as well as what the series changes. A route has a start and an end. Each is this route's own local minimum, with the reactants or the products side by side, and their lowest form can lie well under it. A site alone was relaxed once from the clean stack's structure, with no search for lower forms. Against 10 measured activation energies of H₂'s reaction with dangling bonds and of the H's loss, with zero-point terms, HSE06 was 0.35 eV off on average (16% of their size). That missed our marks, but beat predicting no change between like cases. The others' mean misses were: HISS 0.36 eV (17%), r²SCAN 0.39 eV (18%). At the Si and Ge of a channel, its barriers counted from H₂ in the gas were on average 0.33 eV too low (21%), and its energies to free an H atom 0.48 eV too high (18%). Some of the measured barriers count from H₂ dissolved in the oxide, which could move that first error by 0.1 eV (6%) either way. Those are all in Si, SiGe, SiC or SiO₂, and no other material's, passivant's or step's energy was checked."}], "members": [{"member": "H that leaves", "note": "The step is H in the O vacancy → the vacancy + H on a nearby anion, in a cell of charge +1. The two paths differ in whether La24–O62 changes, so some of the functionals' spread may come from that.", "HSE06": 0.42, "HISS": 0.52, "r²SCAN": 0.3}, {"member": "H₂", "note": "The step is the O vacancy + H₂ → 2 H on its cations. In HSE06 O126 has left its own site at the start, and lies 0.2 Å from the vacancy's. So the vacancy has moved, and the energies that use the start include that move. In HSE06 and r²SCAN the top is that of the reactants' approach, and H196–H197 breaks between later images, so no rates are given. In r²SCAN another route's end, with the products placed otherwise, lies 0.18 eV under this one's, so the barrier from there is that much higher. The two paths differ in whether La17–O142 changes, so some of the functionals' spread may come from that.", "HSE06": 2.7, "HISS": 2.8, "r²SCAN": 2.47, "r²SCAN+rVV10": 2.4, "RPBE": 2.41}, {"member": "a proton that strips its H", "note": "The step is H in the O vacancy + H on a nearby anion → the vacancy + H₂, in a cell of charge +2. In HSE06 the program warned that an end may lie above its minimum, which would make the barrier from it too low. In HSE06 an atom over 5 Å away moves by over 0.4 Å between the ends, so the energies may include a change in the stack itself. The two paths differ in whether La8–O195, La10–O195, La34–H196 and La36–H197 change, so some of the functionals' spread may come from that.", "HSE06": 0.1, "HISS": 0.14, "r²SCAN": 0.16}], "agreement": {"margin": 0.05, "all methods": {"on_each_member's_sign": {"agree": 3, "disagree": 0}, "on_each_pair's_order": {"agree": 3, "disagree": 0}}, "HISS against HSE06": {"on_each_member's_sign": {"agree": 3, "disagree": 0}, "on_each_pair's_order": {"agree": 3, "disagree": 0}, "mean_difference": 0.08, "mean_absolute_difference_as_percent_of_the_mean_size": 7.5, "mean_absolute_difference_in_changes_between_members_as_percent_of_their_mean_size": 2.3}, "r²SCAN against HSE06": {"on_each_member's_sign": {"agree": 3, "disagree": 0}, "on_each_pair's_order": {"agree": 3, "disagree": 0}, "mean_difference": -0.0967, "mean_absolute_difference_as_percent_of_the_mean_size": 12.7, "mean_absolute_difference_in_changes_between_members_as_percent_of_their_mean_size": 11.2}}}, {"quantity": "the reaction energy, in eV", "methods_and_checks": [{"for": ["H that leaves", "a proton that strips its H"], "about": "Plane-wave PAW DFT, with waves that fade out about a cutoff of 510 eV and end at 561, the one k-point (¼, ¼, ¼) and 0.01 eV of Gaussian smearing. A learned potential proposed each route, and r²SCAN and HSE06 each relaxed its ends and its elastic band, unless a member's note says otherwise. The other hybrids are single points on HSE06's path, and the other functionals on r²SCAN's. Each member has its own lowest route, so the partner atoms can differ, as well as what the series changes. A route has a start and an end. Each is this route's own local minimum, with the reactants or the products side by side, and their lowest form can lie well under it. Against 10 measured activation energies of H₂'s reaction with dangling bonds and of the H's loss, with zero-point terms, HSE06 was 0.35 eV off on average (16% of their size). That missed our marks, but beat predicting no change between like cases. The others' mean misses were: HISS 0.36 eV (17%), r²SCAN 0.39 eV (18%). At the Si and Ge of a channel, its barriers counted from H₂ in the gas were on average 0.33 eV too low (21%), and its energies to free an H atom 0.48 eV too high (18%). Some of the measured barriers count from H₂ dissolved in the oxide, which could move that first error by 0.1 eV (6%) either way. Those are all in Si, SiGe, SiC or SiO₂, and no other material's, passivant's or step's energy was checked."}, {"for": ["H₂"], "about": "Plane-wave PAW DFT, with waves that fade out about a cutoff of 510 eV and end at 561, the one k-point (¼, ¼, ¼) and 0.01 eV of Gaussian smearing. A learned potential proposed each route, and r²SCAN and HSE06 each relaxed its ends and its elastic band, unless a member's note says otherwise. The other hybrids are single points on HSE06's path, and the other functionals on r²SCAN's. Each member has its own lowest route, so the partner atoms can differ, as well as what the series changes. A route has a start and an end. Each is this route's own local minimum, with the reactants or the products side by side, and their lowest form can lie well under it. A site alone was relaxed once from the clean stack's structure, with no search for lower forms. Against 10 measured activation energies of H₂'s reaction with dangling bonds and of the H's loss, with zero-point terms, HSE06 was 0.35 eV off on average (16% of their size). That missed our marks, but beat predicting no change between like cases. The others' mean misses were: HISS 0.36 eV (17%), r²SCAN 0.39 eV (18%). At the Si and Ge of a channel, its barriers counted from H₂ in the gas were on average 0.33 eV too low (21%), and its energies to free an H atom 0.48 eV too high (18%). Some of the measured barriers count from H₂ dissolved in the oxide, which could move that first error by 0.1 eV (6%) either way. Those are all in Si, SiGe, SiC or SiO₂, and no other material's, passivant's or step's energy was checked."}], "members": [{"member": "H that leaves", "note": "The step is H in the O vacancy → the vacancy + H on a nearby anion, in a cell of charge +1. The two paths differ in whether La24–O62 changes, so some of the functionals' spread may come from that.", "HSE06": 2.07, "HISS": 2.14, "r²SCAN": 2.17}, {"member": "H₂", "note": "The step is the O vacancy + H₂ → 2 H on its cations. In HSE06 O126 has left its own site at the start, and lies 0.2 Å from the vacancy's. So the vacancy has moved, and the energies that use the start include that move. In HSE06 and r²SCAN the top is that of the reactants' approach, and H196–H197 breaks between later images, so no rates are given. In r²SCAN another route's end, with the products placed otherwise, lies 0.18 eV under this one's, so the barrier from there is that much higher. The two paths differ in whether La17–O142 changes, so some of the functionals' spread may come from that.", "HSE06": -2.45, "HISS": -2.58, "r²SCAN": -2.26, "r²SCAN+rVV10": -2.21, "RPBE": -2.15}, {"member": "a proton that strips its H", "note": "The step is H in the O vacancy + H on a nearby anion → the vacancy + H₂, in a cell of charge +2. In HSE06 the program warned that an end may lie above its minimum, which would make the barrier from it too low. In HSE06 an atom over 5 Å away moves by over 0.4 Å between the ends, so the energies may include a change in the stack itself. The two paths differ in whether La8–O195, La10–O195, La34–H196 and La36–H197 change, so some of the functionals' spread may come from that.", "HSE06": 0.56, "HISS": 0.6, "r²SCAN": 0.36}], "agreement": {"margin": 0.05, "all methods": {"on_each_member's_sign": {"agree": 3, "disagree": 0}, "on_each_pair's_order": {"agree": 3, "disagree": 0}}, "HISS against HSE06": {"on_each_member's_sign": {"agree": 3, "disagree": 0}, "on_each_pair's_order": {"agree": 3, "disagree": 0}, "mean_difference": -0.00667, "mean_absolute_difference_as_percent_of_the_mean_size": 4.7, "mean_absolute_difference_in_changes_between_members_as_percent_of_their_mean_size": 4.4}, "r²SCAN against HSE06": {"on_each_member's_sign": {"agree": 3, "disagree": 0}, "on_each_pair's_order": {"agree": 3, "disagree": 0}, "mean_difference": 0.03, "mean_absolute_difference_as_percent_of_the_mean_size": 9.6, "mean_absolute_difference_in_changes_between_members_as_percent_of_their_mean_size": 8.6}}}]}